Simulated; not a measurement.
{"formula": "Hf6MnCo5", "space_group": "Cmmm", "property": "relaxed structure and formation energy", "method": {"name": "r²SCAN", "program": "our DFT code", "known_error": "On magnetic metals in our tests, it missed measured formation enthalpies by 0.08 eV per atom and volumes by 2% on average. Its competing phases and elements may have used any of our builds. Put on one zero, their energies agreed within 0.13 meV per atom in nine of ten, but about one magnetic run in fifty ended in another state."}, "notes": ["A learned potential took the relaxation's first steps, and DFT finished it. No distortion of lower symmetry was looked for, except any that an order of spins or orbitals brings, so the crystal may be unstable against one.", "The values with spin–orbit coupling rest on a further run, with no atom moved and the spins started along c. All the others leave it out. In our tests on six compounds, our DFT code and VASP differed by 0.01 eV per atom on average in the coupling's effect on the formation energy.", "The hull is built from a list of measured and predicted phases of these elements, in the same method. Most of those were relaxed by a learned potential and then loosely by DFT, which in a few left the potential's cell as it was.", "In our tests the cohesive energies of 22 transition metals missed by 0.4 eV per atom on average, and a compound carries its elements' errors in proportion.", "The states at the Fermi level are averaged over about 0.1 eV.", "A label such as Hf1 counts that element's sites, in the structure's order.", "The formation energy is relative to hcp Hf, antiferromagnetic δ-Mn (lower in r²SCAN than its usual form) and ferromagnetic fcc Co (lower in r²SCAN than its usual form).", "Our list of phases has no other structure of this formula, so none was compared.", "r²SCAN puts the magnetic metals Cr, Fe and Co too low in energy beside many of their compounds, so one that has been made can seem unstable, most of all where that element is among its competing phases. In our tests, the formation energies of CoSb, Co₂P, Zr₂Co, HfCo₂, FeGe, FeSi and Cr₃Si lay about 0.1 to 0.2 eV per atom above measured ones, but those of Pt's alloys with Cr or Fe (CrPt₃, FePt, FePt₃ and Fe₃Pt) lay about as far below.", "r²SCAN can give a metal moments that are too large, or that the real one lacks, and can choose the wrong order."], "values": {"formation_energy_eV_per_atom": -0.34, "energy_above_hull_meV_per_atom": 28, "cohesive_energy_eV_per_atom": 5.76, "band_gap_eV": 0.0, "states_at_fermi_level_per_eV_per_atom": 0.47, "unenhanced_sommerfeld_coefficient_mJ_per_K2_per_mol_of_atoms": 1.11, "density_g_per_cm3": 12.44, "volume_Å3_per_atom": 15.8, "magnetic_order": "ferromagnetic", "kind_of_order_is_decided_in_this_method": true, "net_moment_μB_per_formula_unit": 4.21, "formation_energy_with_spin_orbit_eV_per_atom": -0.351, "band_gap_with_spin_orbit_eV": 0.0, "states_at_fermi_level_with_spin_orbit_per_eV_per_atom": 0.48, "dimensions_of_bonding": 3, "is_polar": false, "nearest_neighbours_Å": {"Hf–Co": 2.72, "Hf–Mn": 2.72}, "neighbours": {"Hf1": "6 Co (2 at 2.72 and 4 at 2.75 Å), 2 Mn at 2.73 Å and 6 Hf (1 at 3.11, 4 at 3.15 and 1 at 3.19 Å)", "Hf2": "1 Mn at 2.72 Å, 7 Co at 2.73 to 2.76 Å and 6 Hf at 3.13 to 3.19 Å", "Mn": "8 Hf (4 at 2.72 and 4 at 2.73 Å) and 6 Co (2 at 3.15 and 4 at 3.16 Å)", "Co1": "8 Hf (4 at 2.73 and 4 at 2.75 Å), 2 Mn at 3.15 Å and 4 Co at 3.17 Å", "Co2": "8 Hf (2 at 2.72, 4 at 2.73 and 2 at 2.75 Å), 4 Co (2 at 3.15 and 2 at 3.17 Å) and 2 Mn at 3.16 Å", "Co3": "8 Hf (4 at 2.74, 2 at 2.75 and 2 at 2.76 Å) and 6 Co (2 at 3.15, 2 at 3.16 and 2 at 3.17 Å)"}, "lowest_mixture_of_other_formulas": [{"formula": "HfCo", "space_group": "Pm-3m", "share_of_atoms": 0.833, "formation_energy_eV_per_atom": -0.412, "structure_is_from": "the Materials Project"}, {"formula": "HfMn2", "space_group": "P6_3/mmc", "share_of_atoms": 0.125, "formation_energy_eV_per_atom": -0.192, "structure_is_from": "the Materials Project"}, {"formula": "Hf", "share_of_atoms": 0.042}], "energy_above_that_mixture_meV_per_atom": 28}, "structure": {"cell": {"a": 4.478, "b": 13.427, "c": 6.306}, "sites": [["Hf", "4k", 0, 0, 0.2467], ["Hf", "8n", 0, 0.3346, 0.2482], ["Mn", "2b", 0.5, 0, 0], ["Co", "2c", 0.5, 0, 0.5], ["Co", "4i", 0, 0.1663, 0], ["Co", "4j", 0, 0.1667, 0.5]], "relaxed_in": "r²SCAN", "before_relaxation": {"source": "a calculated one from the Alexandria database", "space_group": "Cmmm", "cell": {"a": 4.468, "b": 13.373, "c": 6.281}, "sites": [["Hf", "4k", 0, 0, 0.2494], ["Hf", "8n", 0, 0.334, 0.2502], ["Mn", "2b", 0.5, 0, 0], ["Co", "2c", 0.5, 0, 0.5], ["Co", "4i", 0, 0.1666, 0], ["Co", "4j", 0, 0.1674, 0.5]]}}, "notes_on_the_results": {"notes": ["The relaxed crystal is itself among the listed phases, one from Alexandria."]}, "run_times": {"relaxation_and_ground_state": ["The learned potential PET-OMat, first guess at the structure, which DFT may not use (12 atoms): 11 s on 4 vCPUs (AMD EPYC).", "Our DFT code, r²SCAN single point, 13 runs (12 atoms): from 17 s (216 k-points, light settings) to 1.7 min (216 k-points, spin-polarised, light settings) on 4 vCPUs (AMD EPYC), summing to 11 min.", "Our DFT code, r²SCAN single point, 28 runs (spin-polarised): from 10 s (12 atoms, 400 k-points, light settings) to 3.3 min (48 atoms, 100 k-points, light settings) on 16 vCPUs, summing to 23 min.", "Our DFT code, r²SCAN relaxation, 5 runs (spin-polarised): from 22 s (12 atoms, 192 k-points, 5 steps) to 3.5 min (24 atoms, 288 k-points, 4 steps) on 16 vCPUs, summing to 7.7 min.", "Our DFT code, r²SCAN single point (12 atoms, 192 k-points, spin-polarised, light settings): 92 s on 4 vCPUs (AMD EPYC).", "Our DFT code, r²SCAN single point with band energies (12 atoms, 480 k-points, bands at 214 k-points, spin-polarised): 63 s on 16 vCPUs (AMD EPYC).", "Our DFT code, r²SCAN single point with density of states (12 atoms, 135 k-points, 1,080-point k-mesh for the density of states, spin-polarised): 25 s on 16 vCPUs (AMD EPYC).", "Our DFT code, r²SCAN+SOC single point with density of states (12 atoms, 135 k-points, 1,080-point k-mesh for the density of states): 2.3 min on 16 vCPUs (Intel Xeon).", "Together these used 10 vCPU-hours."]}}